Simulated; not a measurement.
{"formula": "Al2AsS4", "space_group": "P4/nnc", "property": "band gap under pressure", "method": {"name": "r²SCAN, from cells of slightly less and more volume with the shape and atoms relaxed, at 0 K", "program": "dft", "known_error": "In our tests of r²SCAN on nine mostly stiff crystals without moments, the gap's dE/d ln V was on average 1.0 eV from the measured one and its dE/dP 7 meV per GPa, though a soft crystal's error per GPa can be many times that."}, "notes": ["The remaining notes are on the crystal's structure and ground state.", "The gap in r²SCAN is typically 20 to 30% too narrow, by our tests."], "caution": "Some of these results are doubtful; see the notes after them.", "structure": {"origin_choice": 2, "cell": {"a": 7.236, "c": 11.973}, "sites": [["Al", "4c", 0.25, 0.75, 0.75], ["Al", "4d", 0.25, 0.75, 0], ["As", "4e", 0.25, 0.25, 0.1377], ["S", "16k", 0.0756, 0.5923, 0.6261]], "relaxed_in": "r²SCAN", "starting_structure": "a guess, made by putting other elements into another crystal's structure, and relaxing or resizing it with learned potentials"}, "values": {"gap_slope_with_pressure_meV_per_GPa": 75.0, "gap_slope_with_log_volume_eV": -2.12, "least_direct_gap_slope_with_log_volume_eV": -2.12, "hydrostatic_bulk_modulus_GPa": 28.3}, "ground_state": {"method": "r²SCAN", "program": "dft", "energy_above_hull_meV_per_atom": 61, "band_gap_eV": 2.53, "magnetic_order": "none"}, "notes_on_the_results": {"notes": ["With 2% less and more volume (steps of 0.02 in ln V), and the shape and atoms relaxed, the pressure changes by +0.60 and −0.54 GPa, which is a bulk modulus of 28.3 GPa. Each 1% of volume changes a by 0.43% and c by 0.14%.", "The r²SCAN gap changes by +42 meV when squeezed and by −43 meV when stretched, so dE/d ln V is −2.12 eV and dE/dP is 75.0 meV per GPa.", "The least direct gap changes by +44 meV when squeezed and by −41 meV when stretched, so its dE/d ln V is −2.12 eV and its dE/dP is 74.8 meV per GPa.", "Its elastic constants give a hydrostatic bulk modulus of 22.2 GPa instead, so the modulus and any slopes are rough."]}, "run_times": {"this_property": ["r²SCAN relaxation in a fixed cell, 5 runs (28 atoms, 64 k-points): from 11 s (1 step) to 28 s (4 steps) on 16 vCPUs (AMD EPYC), summing to 92 s.", "r²SCAN single point with band energies, 3 runs (28 atoms, 16 k-points): from 11 s to 15 s (both of those: bands at 26 k-points) on 16 vCPUs (AMD EPYC), summing to 38 s.", "Together these used 35 vCPU-minutes."]}}